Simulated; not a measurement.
{"defect": "a vacancy of N", "passivant": "F", "place": "0.5 Å into the GaN from interface 1, GaN(1-100) under SiO₂", "stack": "SiO₂ on GaN(1-100)", "series": ["the passivants of one N vacancy (at N148, a vacancy of N) in a stack of SiO₂ on GaN(1-100), by the passivant"], "model": "The clean cell has 269 atoms and is 12.7 × 10.4 Å in the plane. It repeats 13 Å of GaN and 12 Å of amorphous SiO₂, with no vacuum. In the plane the GaN has r²SCAN's lattice constant (a = 3.184 Å). The film is one small, fully bonded network of about 2.2 g/cm³, which stands in for the glass. Each face has seven Ga–O and seven N–Si bonds to the film. The cell is one of 48 networks that were annealed by switching bonds under a model of springs, with four H atoms on chosen sorts of site. The learned potential PET-MAD relaxed the lowest, and r²SCAN chose among eight for a low energy, a clean gap, a small field in the channel and a usual density. The cell was aged until 47 anneals and pushes with PET-MAD proposed nothing that r²SCAN put 0.01 eV lower. r²SCAN then relaxed its atoms and its period. A real interface has many local structures, and this is only one.", "method": "Plane-wave PAW DFT in our DFT code, with waves that fade out about a cutoff of 510 eV and end at 561, the one k-point (¼, ¼, ¼) and 0.01 eV of Gaussian smearing. The meta-GGA r²SCAN and the screened hybrid HSE06 each relaxed all the atoms, at a fixed lattice. The learned potential PET-MAD, which knows no charge, relaxed 118 starts of the bare defect and 48 with the passivant, and proposed their forms. Rough neutral single points, and then the relaxed states' orbitals, suggested which charges could be stable with the Fermi level between about -0.9 and 4.8 eV on HSE06's scale below. No charge past ±4 was tried, nor past ±2 in a cell that differs from the clean one only by an O atom or an added H. r²SCAN relaxed the likeliest forms, and any that were built by rule, with the charge +3, +2, +1, 0, −1, −2 or −3 when bare and +2, +1 or 0 with the passivant. In each charge that the bare defect or the passivated one held, it also relaxed any new form among the lowest two that another learned potential found from those forms and 32 or more distortions. For the bare and the passivated defect that search had two rounds, whose starts and forms are counted together, repeats included. The second had more and other distortions, and handed up to twice as many forms to r²SCAN. HSE06 relaxed the lowest of them, and further starts. Each charge's lowest state was then solved again with a free spin and a search for lower electronic states. A charge counts only if it stays at the defect, and its periodic images are removed by this study's own solution of Komsa and Pasquarello's model for layered dielectrics. The single points are only of the charges that HSE06 holds. So small a cell can't show a shallow level. A layer's band edges are calculated apart, in the same functional on a k-mesh, and lined up by the potential at its inner atoms. They are the bulk material's, and lack a thin layer's confinement, though a monolayer's are those of the lone sheet. A crystal's have r²SCAN's shift from spin–orbit coupling, which nothing else has, and a glass's lie in the tails of its bands. No energy has vibrations or temperature.", "known_errors": "Against 10 measured activation energies of H₂'s reaction with dangling bonds and of the H's loss, with zero-point terms, HSE06 was 0.35 eV off on average (16% of their size). That missed our marks, but beat predicting no change between like cases. The others' mean misses were: HISS 0.36 eV (17%), r²SCAN 0.39 eV (18%). At the Si and Ge of a channel, its barriers counted from H₂ in the gas were on average 0.33 eV too low (21%), and its energies to free an H atom 0.48 eV too high (18%). Some of the measured barriers count from H₂ dissolved in the oxide, which could move that first error by 0.1 eV (6%) either way. Those are all in Si, SiGe, SiC or SiO₂, and no other material's, passivant's or step's energy was checked. r²SCAN's anharmonic X–H stretches were on average 2.6% from 12 measured ones, some of them on free surfaces. That failed our check, as it did no better between like cases than predicting no change. Against 10 measured levels of dangling bonds at Si and SiC under SiO₂, HSE06 was 0.58 eV off on average (28% of the gap). That failed our check, as it did no better between like cases than predicting no change. On Si its +1/0 levels were on average 0.31 eV too low (28%), and its 0/−1 levels 0.13 eV too high (12%). On SiC those of a C adatom over a second-layer C, which may not be the measured centre, were 2.01 eV too high (62%). On the hollow site, which was tried afterwards, its +1/0 level was 0.43 eV too low (13%), and its 0/−1 level 0.92 eV too high (28%). Against 46 measured levels of main-group defects in bulk crystals, placed in the middle of such stacks' channels, HSE06 gave a value for 43, and was 0.13 eV off on average (7% of the gap). That missed our marks, but beat predicting no change between like cases. Against 24 measured levels of transition metals placed likewise, HSE06 was 0.18 eV off on average (13% of the gap). That passed our check. Against 9 measured levels in insulators, which are less surely assigned, HSE06 gave a value for 7, and was 0.54 eV off on average (8% of the insulator's calculated gap), mostly too low. That missed our marks, but beat predicting no change between like cases. Against 36 measured valence offsets at insulators, HSE06 was 0.73 eV off on average (36% of their size), mostly too low. That missed our marks, but beat predicting no change between like cases. HSE06's isotropic hyperfine couplings were a median of 22% from 9 measured ones. That missed our marks, but beat predicting no change between like cases. A 4×4 k-mesh moved r²SCAN's formation energies of seven defects by up to 0.03 eV (about 1%) in a stack on Si that is 12 Å wide, and a Si vacancy's by 0.18 eV (about 5%) in one of 11 Å. The search for forms had one round unless the method says two, and it can miss a lower one, above all in a glass. After one round, a harder search put some charge over 0.1 eV lower in r²SCAN in 18 of 70 random defects, by 0.55 eV on average (19% of those formation energies) and up to 1.3. After two, a third round did so in 8 of 50 others, by 0.47 eV on average (23% of those formation energies) and up to 1.0. A state with fewer than two unpaired electrons had our DFT code's light search for lower electronic states, and its standard one lowered none of 180 such states. In 139 defects, VASP's r²SCAN levels on the same structures differed by 0.02 eV on average (0.8% of the first layer's HSE06 gap). In 73 cases drawn at random, a wider search from another seed found a passivated form over 0.1 eV lower in r²SCAN for 21, by up to 3.44 eV (74% of its binding energy). In 69 cases, VASP's r²SCAN binding energy on the same structures differed by 0.03 eV on average (0.5%).", "notes": ["The lone interstitial: In HSE06's charge −1 it brings the new bonds Ga85–F270, Ga86–F270 and Ga117–F270. Charge +3 and +2 is lower in part of the gap, with holes in a new bond between two of the stack's anions beside the F.", "Bare: In HSE06's charge +3 a neighbouring O has moved into the vacant site and left its own, which makes another defect. So a level between such a charge and another joins two different defects.", "Bare: In HSE06 these atoms have left their sites in the clean stack, by up to 3.0 Å: in charge +3, Si183; in charge +2, +1 and 0, Si183 and O200. The energies and levels of such a charge include that rearrangement.", "Bare: At a level outside the gap of GaN, one of the two charges would in time give its carrier to those bands. It stays at the defect here, since this thin cell's gap is wider or its own atoms hold it.", "With the passivant: The defect may have further levels in its own layer's wider gap, since a charge whose orbital lies in the bands of GaN can't be kept on it here."], "conventions": "Edges, levels and orbitals count from each functional's own valence edge of GaN, where that layer comes nearest to the bare defect, though a lone interstitial inside that layer counts from the edge at its own place. A built-in field makes that edge vary with depth, which moves any energy that changes the charge. A binding energy is what it takes to remove the passivant, and a reaction energy is negative where passivation gives energy off. An energy at an edge or at mid-gap has the Fermi level there in GaN, and each defect in its lowest held charge. Atoms keep their numbers in the clean stack, added ones follow those, and z runs across the layers. Each near atom is at its periodic image nearest the defect, so a bond may cross the cell's edge. An IAO charge is an atom's charge in our DFT code's intrinsic atomic orbitals.", "band_edges_eV": {"HSE06": {"GaN": {"valence": 0.0, "conduction": 3.21}, "amorphous SiO₂": {"valence": -0.89, "conduction": 6.58}}, "HISS": {"GaN": {"valence": 0.0, "conduction": 4.06}, "amorphous SiO₂": {"valence": -1.15, "conduction": 7.39}}, "TASK": {"GaN": {"valence": 0.0, "conduction": 3.11}, "amorphous SiO₂": {"valence": -0.74, "conduction": 7.75}}, "r²SCAN": {"GaN": {"valence": 0.0, "conduction": 2.36}, "amorphous SiO₂": {"valence": -0.61, "conduction": 5.75}}, "G₀W₀ from HSE06, in the bulk crystal, on HSE06's scale, with no like correction to the defect's levels": {"known_error": "G₀W₀'s edges aren't shown to be better than the hybrids'. It has no vertex terms or vibrations, its gap of Si is 1.41 eV, or 26% over the 1.12 measured at room temperature, and a start from r²SCAN made seven crystals' gaps 6 to 15% narrower.", "GaN": {"valence": -0.8, "conduction": 3.11}}}, "binding_energy_eV": {"against a free F atom": {"with both in charge +2": {"HSE06": 4.42, "HISS": 4.58, "r²SCAN": 4.67}, "with both in charge +1": {"HSE06": 3.88, "HISS": 3.97, "r²SCAN": 4.21}, "at the valence edge": {"HISS": 2.04, "r²SCAN": 3.29}, "at mid-gap": {"HSE06": 3.94, "HISS": 4.07, "r²SCAN": 4.32}, "at the conduction edge": {"HSE06": 4.98, "HISS": 4.92}}}, "reaction_energy_at_mid-gap_eV": {"exchanging atoms with F₂ molecules": {"HSE06": -3.17, "HISS": -3.42}, "from HF, giving off 1/2 H₂": {"HISS": -0.38, "r²SCAN": -0.65}}, "effect on the gap of GaN": {"bare, it has a deep level in the gap; with the passivant, it has a deep level in the gap": ["HSE06", "HISS", "TASK", "r²SCAN"]}, "charge_transition_levels_eV": {"bare": {"+3/+1": {"HSE06": 1.71, "HISS": 2.12, "TASK": 1.29, "r²SCAN": 1.1}, "−1/−2": {"HSE06": 4.13, "HISS": 4.65, "TASK": 3.77, "r²SCAN": 3.48}, "−2/−3": {"HSE06": 4.66, "HISS": 5.3, "TASK": 4.37}}, "passivated": {"+2/0": {"HSE06": 1.74, "HISS": 2.13, "TASK": 1.37, "r²SCAN": 1.17}}}, "agreement_of_the_functionals": {"spread_of_the_binding_energy_at_mid-gap": "0.38 eV, or 10% of HSE06's binding energy", "all_give_the_reaction_with_the_elements_one_sign": true}, "bare_at_mid-gap_in_HSE06": [{"charge": "+3", "net_spin_moment_mu_B": 0, "atoms": [{"atom": "Si183", "bonds_angstrom": {"O208": 1.566, "O212": 1.57, "O227": 1.642, "O211": 1.76}, "bond_angles_degrees": [86.8, 106.8, 108.8, 110.0, 118.8, 124.9], "iao_charge": 1.84, "iao_charge_in_the_clean_stack": 1.72}, {"atom": "Ga147", "bonds_angstrom": {"O266": 1.83, "O200": 1.914, "N130": 1.915, "N142": 1.948}, "bond_angles_degrees": [102.8, 104.4, 105.5, 107.4, 112.2, 124.5], "iao_charge": 1.04, "iao_charge_in_the_clean_stack": 0.96}, {"atom": "Ga131", "bonds_angstrom": {"O200": 1.922, "N132": 1.943, "N119": 1.974, "N155": 2.051}, "bond_angles_degrees": [102.5, 103.2, 110.6, 111.4, 111.5, 117.2], "iao_charge": 0.95, "iao_charge_in_the_clean_stack": 0.88}, {"atom": "Ga143", "bonds_angstrom": {"O200": 1.914, "N128": 1.922, "N144": 1.936, "N160": 1.98}, "bond_angles_degrees": [106.3, 107.0, 109.1, 109.4, 111.3, 113.8], "iao_charge": 0.94, "iao_charge_in_the_clean_stack": 0.85}, {"atom": "Ga145", "bonds_angstrom": {"N132": 1.853, "N144": 1.865, "N146": 1.887}, "bond_angles_degrees": [116.7, 116.8, 117.2], "iao_charge": 1.0, "iao_charge_in_the_clean_stack": 0.97}, {"atom": "O200", "bonds_angstrom": {"Ga147": 1.914, "Ga143": 1.914, "Ga131": 1.922}, "bond_angles_degrees": [111.7, 113.5, 114.7], "iao_charge": -0.74, "iao_charge_in_the_clean_stack": -0.86}, {"atom": "Ga159", "bonds_angstrom": {"N136": 1.876, "N142": 1.882, "N160": 1.917}, "bond_angles_degrees": [113.7, 115.1, 118.9], "iao_charge": 0.97, "iao_charge_in_the_clean_stack": 0.97}, {"atom": "O227", "bonds_angstrom": {"Si183": 1.642, "Si167": 1.655}, "bond_angles_degrees": [95.3], "iao_charge": -0.9, "iao_charge_in_the_clean_stack": -0.87}], "distances_across_the_defect_angstrom": {"Ga147–Ga131": 3.17, "Ga131–Ga143": 3.21, "Ga147–Ga143": 3.22, "Si183–Ga147": 4.04, "Si183–Ga143": 4.55, "Si183–Ga131": 5.59}, "new_bonds_angstrom": {"Ga131–O200": 1.92, "Ga143–O200": 1.91, "Ga147–O200": 1.91, "Si183–O211": 1.76, "Si183–O227": 1.64}, "broken_bonds_angstrom": {"Ga145–O200": 3.45, "Ga159–O227": 2.91, "Si183–O200": 3.97}, "largest_move_of_a_host_atom_angstrom": {"within 5 Å": 2.82, "beyond": 0.67}, "included_correction_for_periodic_images_eV": 1.05}], "higher_forms_with_the_passivant": {"charge +2": {"HSE06": [{"eV_higher": 0.18, "net_spin_moment_mu_B": 0, "new_bonds_angstrom": {"Ga131–F270": 2.17, "Ga143–F270": 2.19, "Ga147–F270": 2.06}}], "r²SCAN": [{"eV_higher": 0.18, "net_spin_moment_mu_B": 0, "new_bonds_angstrom": {"Ga131–F270": 2.17, "Ga143–F270": 2.19, "Ga147–F270": 2.06}}]}, "charge +1": {"r²SCAN": [{"eV_higher": 0.81, "net_spin_moment_mu_B": 1, "new_bonds_angstrom": {"Ga131–F270": 1.98, "Ga143–F270": 1.99}}, {"eV_higher": 0.91, "net_spin_moment_mu_B": 1, "new_bonds_angstrom": {"Ga131–F270": 2.1, "Ga143–F270": 2.11, "Ga147–F270": 2.02}}]}, "charge 0": {"r²SCAN": [{"eV_higher": 0.34, "net_spin_moment_mu_B": 0, "new_bonds_angstrom": {"Ga131–O200": 1.89, "Ga143–O200": 1.9, "Ga145–O208": 1.84, "Ga147–O200": 1.9, "Si183–Si189": 2.33, "Si183–F270": 1.61}, "broken_bonds_angstrom": {"Ga145–O200": 3.27, "Si183–O200": 3.04, "Si189–O208": 3.27}}]}}, "run_times": ["r²SCAN relaxation in our DFT code, 104 runs (268 to 270 atoms): 61 to 1,391 s each on 16 vCPUs (AMD EPYC, Intel Xeon, Intel Xeon 6975P-C).", "search of the defect's forms with the learned potential PET-MAD, 6 runs (268 to 270 atoms): 201 to 604 s each on 16 vCPUs (AMD EPYC, Intel Xeon).", "r²SCAN single point with a search for lower states in our DFT code, 17 runs (268 to 270 atoms): 144 to 771 s each on 16 vCPUs (AMD EPYC, Intel Xeon, Intel Xeon 6975P-C).", "r²SCAN rough single points on the proposed forms in our DFT code, 16 runs (268 to 270 atoms): 122 to 286 s each on 16 vCPUs (AMD EPYC, AMD EPYC 9755, Intel Xeon, Intel Xeon 6975P-C).", "relaxations with a learned potential, and not DFT, 25 runs (268 to 270 atoms): 7 to 23 s each on one shared H100.", "HSE06 relaxation in our DFT code, 4 runs (269 atoms): 459 to 740 s each on 16 vCPUs (AMD EPYC, AMD EPYC 9755, Intel Xeon).", "HSE06 single point with a search for lower states in our DFT code, 6 runs (268 to 269 atoms): 38 to 82 s each on one H200.", "HSE06 relaxation in our DFT code, 6 runs (268 atoms): 17 to 37 s each on one H200.", "HSE06 relaxation in our DFT code, 9 runs (268 to 270 atoms): 16 to 38 s each on one H100.", "HSE06 single point with a search for lower states in our DFT code, 2 runs (268 atoms): 42 to 46 s each on one H100.", "HISS single point with a search for lower states in our DFT code, 4 runs (268 atoms): 61 to 64 s each on one H100.", "HISS single point with a search for lower states in our DFT code, 4 runs (268 to 269 atoms): 59 to 131 s each on one H200.", "TASK single point with a search for lower states in our DFT code, 11 runs (268 to 269 atoms): 142 to 683 s each on 16 vCPUs (AMD EPYC, Intel Xeon).", "HSE06 relaxation in our DFT code, 2 runs (269 to 270 atoms): 501 to 1,992 s each on 32 vCPUs (AMD EPYC).", "HSE06 single point with a search for lower states in our DFT code, 8 runs (269 to 270 atoms): 877 to 2,366 s each on 32 vCPUs (AMD EPYC, Intel Xeon).", "HISS single point with a search for lower states in our DFT code, 3 runs (269 atoms): 806 to 2,213 s each on 32 vCPUs (AMD EPYC, Intel Xeon).", "a search with a learned potential, with no result: 0 s on 4 vCPUs.", "relaxations with the learned potential PET-MAD, and not DFT (270 atoms): 467 s on 16 vCPUs (AMD EPYC).", "r²SCAN relaxation in our DFT code (269 atoms): 14 s on one H100."]}